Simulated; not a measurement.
{"material": "PtCoO₂ on Ga₂AsSb(110)", "family": "metallic compounds on III–V and II–VI semiconductors", "design": {"semiconductor": "Ga2AsSb", "face": "(110)", "contact": "PtCoO2"}, "name": "PtCoO₂ on Ga₂AsSb(110)", "semiconductor": "Ga2AsSb", "semiconductor_face": "(110)", "contact": "PtCoO2", "contact_structure": "delafossite", "contact_space_group": "R-3m", "spin": "none, so any magnetic order is left out", "terminating_element": null, "segregated_element": null, "method": "Periodic cells of alternating semiconductor and contact, each with two interfaces and its own orientation of the contact, which takes the strain. The learned potential PET-MAD chose each cell's endings and arrangement. Our DFT code then relaxed all but the semiconductor's middle in r²SCAN (PAW, 480 eV). A barrier joins r²SCAN's Fermi level to the bulk's HSE06 band edges through the electrostatic potential in that middle, with spin–orbit coupling in the valence edge. It and the interface energy are means of the cell's two interfaces. The interface energy is against the bulk semiconductor and the strained contact, whose strain energy is the learned potential's, at the chemical potentials given, and against the pure element for any added atoms. A relaxation has settled once its forces are under 0.12 eV/Å and the next step promises under 0.03 eV, or once they are under 0.35 eV/Å and two steps have gained under 0.03 eV.", "check_against_measurements": {"summary": "This method failed its comparison with measurements on such contacts. Against 47 published barriers of cleanly laid contacts on III–V crystals, nearly all pure metals and two on an antimony-covered face, it was 0.30 eV off (root mean square), and 0.19 eV too low on average. The difference between two contacts on one crystal was 0.22 eV off, which is worse than the 0.17 eV of predicting none, though the difference between two semiconductors under one metal did beat that. These compounds, the ordered alloys and interface energies are unchecked. So these values are this method's, and aren't known to be a real contact's.", "properties": {}}, "notes": ["arsenic's chemical potential is against its layers as r²SCAN relaxed them, which lie much further apart than in grey arsenic", "every interface is clean and at 0 K; the search lets the outer 3 to 4 Å of each crystal mix, which for a reactive metal can take up most or all of the contact, as that may be only 11 Å thick", "the search is short and can miss the lowest arrangement, and the barriers have no image lowering or band bending", "the k-mesh is shifted to leave out the zone's centre, so states at a band's very edge aren't sampled; a negative barrier means that the Fermi level lies in the band, and its size is rough", "VASP supplied the band edges' small steps from the k-mesh to the true extrema, and the spin–orbit shift", "Ga₂AsSb is an ordered crystal, which stands for the alloy with equal parts", "a parent compound's calculated gap is 0.2 to 0.4 eV too narrow, so this crystal's is probably narrower than the real alloy's"], "caution": "Some of these results are doubtful; see the notes after them.", "electron_barrier_eV": 0.18, "hole_barrier_eV": 0.23, "hse06_band_gap_eV": 0.41, "interface_energy_J_per_m2": -1.57, "values_are": "means over the cells", "cells_without_a_result": 0, "barrier_standard_error_eV": 0.18, "barrier_standard_error_is": "from the difference between a cell's two interfaces", "chemical_potentials_against_the_elements_eV": {"Ga": -0.2, "As": -0.41, "Sb": -0.41, "Pt": -1.44, "Co": -1.44, "O": -0.72}, "cells": [{"contact_face": "(0001)", "contact_strains_percent": [2.0, -4.4], "area_angstrom2": 74.0, "formula": "As18Co33Ga39O68Pt22Sb19", "electron_barrier_eV": 0.18, "hole_barrier_eV": 0.23, "interface_energy_J_per_m2": -1.81, "rough_electron_barriers_at_the_semiconductors_upper_and_lower_faces_from_the_field_in_its_middle_eV": [0.34, 0.02], "k_mesh": [4, 4, 1], "largest_force_eV_per_angstrom": 0.058, "relaxation_settled": true, "thickest_mixed_layer_angstrom": 0.9, "contact_atoms": 123, "contact_atoms_over_3.6_angstrom_from_the_semiconductors": 79, "structure_from_the_learned_potential": {"lattice_angstrom": [[4.176, 5.905, 0.0], [-8.351, 5.905, 0.0], [-3.065, -2.055, 41.745]], "species": ["O", "O", "O", "O", "O", "O", "O", "O", "O", "O", "O", "Co", "Co", "Co", "Co", "Co", "Co", "Co", "Co", "Co", "Co", "Co", "O", "O", "O", "O", "O", "O", "O", "O", "O", "O", "O", "Ga", "Ga", "Ga", "Sb", "Sb", "O", "As", "As", "As", "Ga", "Ga", "Ga", "Ga", "Ga", "Ga", "Sb", "Sb", "Sb", "As", "Ga", "As", "Ga", "As", "Ga", "Ga", "Sb", "Ga", "Sb", "Ga", "Sb", "As", "Ga", "As", "Ga", "As", "Ga", "Ga", "Sb", "Ga", "Sb", "Ga", "Sb", "As", "Ga", "As", "Ga", "As", "Ga", "Ga", "Sb", "Ga", "Sb", "Ga", "Sb", "As", "As", "As", "Ga", "Ga", "Ga", "Ga", "Sb", "Ga", "Ga", "Sb", "Sb", "Ga", "As", "As", "As", "Sb", "O", "Sb", "Ga", "Ga", "Ga", "Ga", "Ga", "O", "O", "O", "O", "O", "O", "O", "O", "O", "O", "O", "Co", "Co", "Co", "Co", "Co", "Co", "Co", "Co", "Co", "Co", "Co", "O", "O", "O", "O", "O", "O", "O", "O", "O", "O", "O", "Pt", "Pt", "Pt", "Pt", "Pt", "Pt", "Pt", "Pt", "Pt", "Pt", "Pt", "O", "O", "O", "O", "O", "O", "O", "O", "O", "O", "O", "Co", "Co", "Co", "Co", "Co", "Co", "Co", "Co", "Co", "Co", "Co", "O", "O", "O", "O", "O", "O", "O", "O", "O", "O", "O", "Pt", "Pt", "Pt", "Pt", "Pt", "Pt", "Pt", "Pt", "Pt", "Pt", "Pt"], "cartesian_positions_angstrom": [[-0.792, 7.218, -15.047], [-3.452, 8.295, -15.03], [1.859, 6.124, -15.023], [-3.068, 5.606, -15.026], [-0.412, 4.518, -15.017], [-5.741, 6.673, -14.997], [-0.031, 1.832, -14.993], [-1.165, 9.947, -14.998], [-2.719, 2.932, -15.003], [-3.846, 10.949, -14.982], [-6.113, 9.318, -14.967], [-4.114, 6.844, -14.088], [-1.454, 5.744, -14.067], [0.786, 7.38, -14.063], [-1.81, 8.489, -14.066], [3.454, 6.265, -14.039], [1.221, 4.653, -14.015], [-1.066, 3.099, -14.024], [-6.409, 5.215, -14.002], [-3.709, 4.159, -13.992], [-6.791, 7.896, -13.975], [-4.478, 9.503, -13.977], [-2.449, 7.044, -13.108], [-0.209, 8.603, -13.073], [0.151, 5.888, -13.057], [-1.775, 1.644, -13.072], [-2.085, 4.332, -13.06], [-2.85, 9.672, -13.049], [2.825, 4.845, -13.037], [0.535, 3.236, -13.04], [-4.791, 5.451, -12.98], [-5.115, 7.999, -12.986], [-7.49, 6.399, -12.968], [-4.804, 6.644, -11.466], [0.04, 5.895, -11.172], [-7.931, 6.234, -11.119], [2.237, 7.366, -11.057], [-2.265, 7.216, -11.054], [-6.363, 7.214, -10.582], [-4.255, 4.681, -9.457], [-4.149, 10.31, -9.437], [0.068, 4.339, -9.329], [-6.253, 8.77, -9.438], [-2.202, 3.369, -9.353], [-2.006, 9.14, -9.325], [-4.202, 11.686, -7.332], [-4.187, 5.795, -7.285], [0.046, 5.81, -7.294], [2.09, 7.434, -7.379], [-2.077, 7.36, -7.345], [-6.266, 7.359, -7.249], [-4.176, 4.429, -5.22], [-2.088, 8.96, -5.22], [-4.176, 10.334, -5.22], [2.088, 3.055, -5.22], [0.0, 4.429, -5.22], [-2.088, 3.055, -5.22], [-4.176, 5.803, -3.132], [-2.088, 7.381, -3.132], [-4.176, 11.708, -3.132], [-6.264, 7.381, -3.132], [0.0, 5.803, -3.132], [2.088, 7.381, -3.132], [-4.176, 4.429, -1.044], [-2.088, 8.96, -1.044], [-4.176, 10.334, -1.044], [2.088, 3.055, -1.044], [0.0, 4.429, -1.044], [-2.088, 3.055, -1.044], [-4.176, 5.803, 1.044], [-2.088, 7.381, 1.044], [-4.176, 11.708, 1.044], [-6.264, 7.381, 1.044], [0.0, 5.803, 1.044], [2.088, 7.381, 1.044], [-4.176, 4.429, 3.132], [-2.088, 8.96, 3.132], [-4.176, 10.334, 3.132], [2.088, 3.055, 3.132], [0.0, 4.429, 3.132], [-2.088, 3.055, 3.132], [-4.176, 5.803, 5.22], [-2.088, 7.381, 5.22], [-4.176, 11.708, 5.22], [-6.264, 7.381, 5.22], [0.0, 5.803, 5.22], [2.088, 7.381, 5.22], [-4.172, 10.342, 7.248], [-4.16, 4.42, 7.281], [-0.03, 4.397, 7.324], [-2.082, 9.002, 7.237], [-6.267, 9.006, 7.318], [-2.111, 2.994, 7.398], [-4.173, 11.69, 9.309], [-2.062, 7.41, 9.25], [-4.113, 5.779, 9.351], [-0.004, 5.815, 9.364], [-6.23, 7.35, 9.371], [2.098, 7.342, 9.58], [-2.031, 9.2, 11.156], [-4.249, 10.22, 11.255], [-4.492, 4.91, 11.588], [-0.565, 4.937, 11.738], [-6.052, 7.739, 12.218], [-2.12, 7.854, 12.502], [2.03, 7.358, 12.547], [-2.615, 3.973, 12.73], [-8.031, 6.059, 12.853], [-0.6, 6.942, 13.189], [0.961, 3.816, 13.275], [-3.712, 7.867, 13.406], [-2.752, 4.012, 14.703], [2.073, 4.499, 14.739], [-0.048, 2.955, 14.749], [-8.075, 6.076, 14.751], [-3.559, 9.255, 14.76], [-0.477, 5.667, 14.77], [-0.789, 8.199, 14.774], [-5.443, 5.032, 14.803], [-3.181, 6.687, 14.817], [1.827, 7.207, 14.817], [-5.796, 7.719, 14.903], [-1.896, 9.475, 15.742], [-4.583, 10.539, 15.756], [-3.841, 5.2, 15.76], [-1.14, 4.165, 15.762], [-0.738, 1.454, 15.774], [0.787, 8.439, 15.772], [-6.451, 6.238, 15.792], [1.138, 5.768, 15.793], [-1.518, 6.83, 15.845], [1.513, 3.052, 15.855], [-4.208, 7.878, 15.912], [-2.968, 10.679, 16.726], [-4.461, 3.748, 16.728], [2.779, 5.901, 16.736], [-1.759, 2.709, 16.739], [-2.193, 5.361, 16.758], [0.458, 4.322, 16.77], [0.857, 1.592, 16.784], [0.124, 7.004, 16.78], [-4.86, 6.398, 16.804], [-2.553, 8.043, 16.804], [-5.232, 9.138, 16.813], [0.859, 1.603, 18.781], [0.469, 4.305, 18.776], [-2.182, 5.363, 18.765], [-4.847, 6.426, 18.793], [2.764, 5.903, 18.761], [0.117, 6.987, 18.778], [-2.547, 8.046, 18.791], [-5.224, 9.128, 18.803], [-1.778, 2.688, 18.757], [-4.459, 3.753, 18.749], [-2.953, 10.715, 18.753], [0.866, 1.611, 20.785], [0.484, 4.294, 20.781], [-2.173, 5.372, 20.772], [-4.832, 6.448, 20.785], [2.759, 5.903, 20.772], [0.108, 6.979, 20.778], [-2.553, 8.054, 20.788], [-5.214, 9.126, 20.795], [-1.789, 2.681, 20.767], [-4.451, 3.757, 20.76], [-2.938, 10.736, 20.765], [-8.149, 6.063, 21.754], [-0.176, 2.842, 21.759], [-2.831, 3.916, 21.741], [-5.491, 4.989, 21.743], [2.1, 4.456, 21.763], [-0.554, 5.528, 21.755], [-3.211, 6.602, 21.757], [-5.871, 7.675, 21.766], [1.725, 7.137, 21.754], [-0.932, 8.212, 21.751], [-3.592, 9.287, 21.76], [-4.63, 10.52, 22.737], [-0.832, 1.391, 22.742], [0.69, 8.373, 22.725], [-1.968, 9.447, 22.724], [1.442, 3.005, 22.746], [-1.215, 4.077, 22.725], [-3.871, 5.146, 22.715], [-6.527, 6.218, 22.726], [1.063, 5.691, 22.738], [-1.589, 6.763, 22.733], [-4.248, 7.835, 22.739], [1.439, 2.998, 24.752], [1.073, 5.687, 24.75], [-1.601, 6.769, 24.738], [-4.246, 7.852, 24.744], [-0.835, 1.381, 24.758], [0.689, 8.367, 24.73], [-1.962, 9.449, 24.725], [-4.632, 10.522, 24.745], [-1.205, 4.074, 24.732], [-3.861, 5.154, 24.714], [-6.527, 6.227, 24.728]]}, "structure_relaxed_in_r2scan": {"lattice_angstrom": [[4.176, 5.905, 0.0], [-8.351, 5.905, 0.0], [-3.052, -2.039, 41.746]], "species": ["O", "O", "O", "O", "O", "O", "O", "O", "O", "O", "O", "Co", "Co", "Co", "Co", "Co", "Co", "Co", "Co", "Co", "Co", "Co", "O", "O", "O", "O", "O", "O", "O", "O", "O", "O", "O", "Ga", "Ga", "Ga", "Sb", "Sb", "O", "As", "As", "As", "Ga", "Ga", "Ga", "Ga", "Ga", "Ga", "Sb", "Sb", "Sb", "As", "Ga", "As", "Ga", "As", "Ga", "Ga", "Sb", "Ga", "Sb", "Ga", "Sb", "As", "Ga", "As", "Ga", "As", "Ga", "Ga", "Sb", "Ga", "Sb", "Ga", "Sb", "As", "Ga", "As", "Ga", "As", "Ga", "Ga", "Sb", "Ga", "Sb", "Ga", "Sb", "As", "As", "As", "Ga", "Ga", "Ga", "Ga", "Sb", "Ga", "Ga", "Sb", "Sb", "Ga", "As", "As", "As", "Sb", "O", "Sb", "Ga", "Ga", "Ga", "Ga", "Ga", "O", "O", "O", "O", "O", "O", "O", "O", "O", "O", "O", "Co", "Co", "Co", "Co", "Co", "Co", "Co", "Co", "Co", "Co", "Co", "O", "O", "O", "O", "O", "O", "O", "O", "O", "O", "O", "Pt", "Pt", "Pt", "Pt", "Pt", "Pt", "Pt", "Pt", "Pt", "Pt", "Pt", "O", "O", "O", "O", "O", "O", "O", "O", "O", "O", "O", "Co", "Co", "Co", "Co", "Co", "Co", "Co", "Co", "Co", "Co", "Co", "O", "O", "O", "O", "O", "O", "O", "O", "O", "O", "O", "Pt", "Pt", "Pt", "Pt", "Pt", "Pt", "Pt", "Pt", "Pt", "Pt", "Pt"], "cartesian_positions_angstrom": [[-0.793, 7.207, -15.047], [-3.457, 8.286, -15.03], [1.857, 6.118, -15.02], [-3.07, 5.594, -15.027], [-0.415, 4.507, -15.024], [-5.749, 6.665, -14.994], [-0.031, 1.822, -14.994], [-1.166, 9.938, -15.003], [-2.722, 2.922, -15.01], [-3.846, 10.939, -14.99], [-6.115, 9.312, -14.977], [-4.119, 6.838, -14.082], [-1.454, 5.733, -14.068], [0.787, 7.377, -14.061], [-1.812, 8.48, -14.073], [3.454, 6.255, -14.035], [1.221, 4.643, -14.014], [-1.064, 3.09, -14.024], [-6.409, 5.204, -13.998], [-3.707, 4.149, -13.99], [-6.791, 7.895, -13.972], [-4.477, 9.496, -13.978], [-2.451, 7.034, -13.118], [-0.215, 8.589, -13.063], [0.146, 5.882, -13.048], [-1.776, 1.634, -13.066], [-2.084, 4.32, -13.053], [-2.852, 9.658, -13.038], [2.827, 4.837, -13.028], [0.532, 3.23, -13.027], [-4.792, 5.446, -12.963], [-5.114, 7.988, -12.978], [-7.491, 6.395, -12.96], [-4.781, 6.619, -11.437], [0.035, 5.883, -11.161], [-7.923, 6.24, -11.111], [2.232, 7.372, -11.041], [-2.256, 7.261, -11.072], [-6.351, 7.207, -10.574], [-4.285, 4.703, -9.439], [-4.16, 10.32, -9.429], [0.066, 4.328, -9.312], [-6.247, 8.761, -9.434], [-2.216, 3.402, -9.378], [-2.019, 9.157, -9.312], [-4.213, 11.692, -7.326], [-4.178, 5.801, -7.266], [0.054, 5.806, -7.289], [2.087, 7.456, -7.399], [-2.069, 7.367, -7.35], [-6.262, 7.354, -7.245], [-4.176, 4.429, -5.22], [-2.088, 8.96, -5.22], [-4.176, 10.334, -5.22], [2.088, 3.055, -5.22], [0.0, 4.429, -5.22], [-2.088, 3.055, -5.22], [-4.176, 5.803, -3.132], [-2.088, 7.381, -3.132], [-4.176, 11.708, -3.132], [-6.264, 7.381, -3.132], [0.0, 5.803, -3.132], [2.088, 7.381, -3.132], [-4.176, 4.429, -1.044], [-2.088, 8.96, -1.044], [-4.176, 10.334, -1.044], [2.088, 3.055, -1.044], [0.0, 4.429, -1.044], [-2.088, 3.055, -1.044], [-4.176, 5.803, 1.044], [-2.088, 7.381, 1.044], [-4.176, 11.708, 1.044], [-6.264, 7.381, 1.044], [0.0, 5.803, 1.044], [2.088, 7.381, 1.044], [-4.176, 4.429, 3.132], [-2.088, 8.96, 3.132], [-4.176, 10.334, 3.132], [2.088, 3.055, 3.132], [0.0, 4.429, 3.132], [-2.088, 3.055, 3.132], [-4.176, 5.803, 5.22], [-2.088, 7.381, 5.22], [-4.176, 11.708, 5.22], [-6.264, 7.381, 5.22], [0.0, 5.803, 5.22], [2.088, 7.381, 5.22], [-4.167, 10.35, 7.243], [-4.161, 4.423, 7.266], [-0.032, 4.394, 7.309], [-2.082, 9.005, 7.226], [-6.262, 9.01, 7.329], [-2.114, 3.008, 7.384], [-4.15, 11.691, 9.315], [-2.061, 7.413, 9.239], [-4.114, 5.798, 9.324], [-0.02, 5.799, 9.362], [-6.221, 7.376, 9.413], [2.091, 7.328, 9.553], [-2.036, 9.19, 11.151], [-4.275, 10.187, 11.235], [-4.485, 4.896, 11.55], [-0.582, 4.926, 11.713], [-6.036, 7.655, 12.261], [-2.07, 7.855, 12.512], [2.04, 7.381, 12.467], [-2.606, 3.975, 12.729], [-8.088, 6.04, 12.845], [-0.54, 6.929, 13.146], [0.979, 3.787, 13.226], [-3.684, 7.866, 13.364], [-2.76, 4.007, 14.705], [2.067, 4.488, 14.735], [-0.052, 2.954, 14.745], [-8.087, 6.076, 14.755], [-3.555, 9.249, 14.755], [-0.477, 5.671, 14.767], [-0.79, 8.194, 14.779], [-5.449, 5.032, 14.802], [-3.182, 6.685, 14.803], [1.818, 7.2, 14.828], [-5.812, 7.714, 14.902], [-1.899, 9.477, 15.744], [-4.587, 10.533, 15.757], [-3.848, 5.199, 15.761], [-1.145, 4.164, 15.756], [-0.752, 1.452, 15.777], [0.78, 8.435, 15.776], [-6.457, 6.237, 15.799], [1.133, 5.761, 15.792], [-1.522, 6.827, 15.834], [1.504, 3.047, 15.848], [-4.214, 7.872, 15.898], [-2.973, 10.677, 16.74], [-4.468, 3.751, 16.742], [2.773, 5.895, 16.746], [-1.764, 2.708, 16.745], [-2.2, 5.359, 16.758], [0.447, 4.314, 16.773], [0.852, 1.588, 16.786], [0.119, 6.998, 16.783], [-4.865, 6.397, 16.804], [-2.555, 8.044, 16.797], [-5.237, 9.132, 16.809], [0.858, 1.605, 18.779], [0.467, 4.304, 18.772], [-2.181, 5.364, 18.762], [-4.848, 6.428, 18.788], [2.764, 5.903, 18.761], [0.116, 6.988, 18.773], [-2.547, 8.045, 18.783], [-5.224, 9.127, 18.795], [-1.778, 2.69, 18.756], [-4.46, 3.757, 18.753], [-2.957, 10.715, 18.757], [0.865, 1.611, 20.78], [0.485, 4.294, 20.774], [-2.172, 5.371, 20.764], [-4.832, 6.448, 20.779], [2.76, 5.905, 20.766], [0.11, 6.979, 20.77], [-2.552, 8.054, 20.779], [-5.214, 9.126, 20.787], [-1.789, 2.681, 20.761], [-4.45, 3.757, 20.756], [-2.938, 10.738, 20.762], [-8.147, 6.065, 21.755], [-0.174, 2.844, 21.757], [-2.829, 3.917, 21.741], [-5.489, 4.991, 21.744], [2.102, 4.456, 21.761], [-0.552, 5.529, 21.753], [-3.209, 6.603, 21.753], [-5.869, 7.676, 21.764], [1.726, 7.139, 21.753], [-0.93, 8.213, 21.75], [-3.591, 9.287, 21.757], [-4.629, 10.521, 22.742], [-0.832, 1.394, 22.744], [0.691, 8.374, 22.727], [-1.966, 9.448, 22.726], [1.443, 3.007, 22.747], [-1.212, 4.079, 22.729], [-3.868, 5.148, 22.718], [-6.526, 6.22, 22.73], [1.066, 5.692, 22.74], [-1.587, 6.762, 22.734], [-4.245, 7.835, 22.74], [1.446, 3.003, 24.754], [1.084, 5.693, 24.752], [-1.598, 6.772, 24.739], [-4.238, 7.858, 24.744], [-0.831, 1.388, 24.759], [0.693, 8.373, 24.732], [-1.952, 9.455, 24.728], [-4.624, 10.527, 24.751], [-1.194, 4.081, 24.736], [-3.851, 5.159, 24.718], [-6.522, 6.232, 24.732]]}}, {"contact_face": "(0001)", "contact_strains_percent": [2.0, -4.4], "area_angstrom2": 74.0, "formula": "As16Co33Ga37O68Pt22Sb18", "electron_barrier_eV": 0.4, "hole_barrier_eV": 0.01, "interface_energy_J_per_m2": -1.45, "rough_electron_barriers_at_the_semiconductors_upper_and_lower_faces_from_the_field_in_its_middle_eV": [0.89, -0.09], "k_mesh": [4, 4, 1], "largest_force_eV_per_angstrom": 0.066, "relaxation_settled": true, "thickest_mixed_layer_angstrom": 1.1, "contact_atoms": 123, "contact_atoms_over_3.6_angstrom_from_the_semiconductors": 78, "structure_from_the_learned_potential": {"lattice_angstrom": [[4.176, 5.905, 0.0], [-8.351, 5.905, 0.0], [0.924, -2.562, 40.327]], "species": ["O", "O", "O", "O", "O", "O", "O", "O", "O", "O", "O", "Co", "Co", "Co", "Co", "Co", "Co", "Co", "Co", "Co", "Co", "Co", "O", "O", "O", "O", "O", "O", "O", "O", "O", "O", "O", "Ga", "Ga", "Sb", "Ga", "Ga", "Sb", "O", "Sb", "As", "As", "Ga", "As", "Ga", "Ga", "Ga", "Ga", "Ga", "Sb", "Sb", "Sb", "As", "Ga", "As", "Ga", "As", "Ga", "Ga", "Sb", "Ga", "Sb", "Ga", "Sb", "As", "Ga", "As", "Ga", "As", "Ga", "Ga", "Sb", "Ga", "Sb", "Ga", "Sb", "As", "Ga", "As", "Ga", "As", "Ga", "Ga", "Sb", "Ga", "Sb", "Ga", "Sb", "As", "As", "As", "Ga", "Ga", "Ga", "Ga", "Ga", "Ga", "Sb", "Sb", "Sb", "O", "As", "Ga", "Ga", "Ga", "O", "O", "O", "O", "O", "O", "O", "O", "O", "O", "O", "Co", "Co", "Co", "Co", "Co", "Co", "Co", "Co", "Co", "Co", "Co", "O", "O", "O", "O", "O", "O", "O", "O", "O", "O", "O", "Pt", "Pt", "Pt", "Pt", "Pt", "Pt", "Pt", "Pt", "Pt", "Pt", "Pt", "O", "O", "O", "O", "O", "O", "O", "O", "O", "O", "O", "Co", "Co", "Co", "Co", "Co", "Co", "Co", "Co", "Co", "Co", "Co", "O", "O", "O", "O", "O", "O", "O", "O", "O", "O", "O", "Pt", "Pt", "Pt", "Pt", "Pt", "Pt", "Pt", "Pt", "Pt", "Pt", "Pt"], "cartesian_positions_angstrom": [[-2.566, 8.316, -15.728], [-3.307, 5.581, -15.721], [0.103, 8.832, -15.715], [1.981, 6.646, -15.678], [-5.273, 7.757, -15.668], [-0.689, 6.105, -15.668], [-6.0, 5.09, -15.655], [-4.463, 10.409, -15.64], [-1.405, 3.442, -15.618], [0.462, 1.317, -15.605], [1.196, 3.98, -15.585], [-3.705, 7.175, -14.817], [-1.078, 7.724, -14.763], [-2.583, 2.342, -14.729], [-4.466, 4.505, -14.738], [3.494, 6.085, -14.698], [0.813, 5.573, -14.68], [-2.942, 9.853, -14.672], [-1.841, 5.041, -14.662], [-6.374, 6.64, -14.647], [-5.618, 9.321, -14.644], [0.058, 2.885, -14.577], [-2.24, 6.644, -13.804], [-1.382, 9.306, -13.74], [-4.797, 6.104, -13.707], [2.326, 5.061, -13.676], [-4.079, 8.704, -13.705], [0.426, 7.228, -13.698], [-1.168, 1.688, -13.633], [-3.053, 3.878, -13.657], [-3.36, 11.396, -13.603], [-6.759, 8.217, -13.6], [-0.342, 4.544, -13.534], [0.049, 8.752, -12.361], [-4.038, 7.312, -12.292], [2.23, 6.46, -11.952], [-0.166, 5.263, -11.688], [-3.656, 11.558, -11.622], [-6.443, 7.818, -11.528], [-2.543, 2.42, -11.239], [-1.77, 7.299, -11.082], [-4.234, 4.667, -9.496], [-4.013, 10.301, -9.433], [-2.326, 3.138, -9.467], [-0.086, 4.322, -9.355], [-6.242, 9.14, -9.27], [-1.901, 9.015, -9.128], [-4.17, 5.753, -7.319], [-4.159, 11.738, -7.347], [-0.02, 5.781, -7.312], [2.058, 7.37, -7.405], [-6.221, 7.394, -7.324], [-2.099, 7.328, -7.187], [-4.176, 4.429, -5.22], [-2.088, 8.96, -5.22], [-4.176, 10.334, -5.22], [2.088, 3.055, -5.22], [0.0, 4.429, -5.22], [-2.088, 3.055, -5.22], [-4.176, 5.803, -3.132], [-2.088, 7.381, -3.132], [-4.176, 11.708, -3.132], [-6.264, 7.381, -3.132], [0.0, 5.803, -3.132], [2.088, 7.381, -3.132], [-4.176, 4.429, -1.044], [-2.088, 8.96, -1.044], [-4.176, 10.334, -1.044], [2.088, 3.055, -1.044], [0.0, 4.429, -1.044], [-2.088, 3.055, -1.044], [-4.176, 5.803, 1.044], [-2.088, 7.381, 1.044], [-4.176, 11.708, 1.044], [-6.264, 7.381, 1.044], [0.0, 5.803, 1.044], [2.088, 7.381, 1.044], [-4.176, 4.429, 3.132], [-2.088, 8.96, 3.132], [-4.176, 10.334, 3.132], [2.088, 3.055, 3.132], [0.0, 4.429, 3.132], [-2.088, 3.055, 3.132], [-4.176, 5.803, 5.22], [-2.088, 7.381, 5.22], [-4.176, 11.708, 5.22], [-6.264, 7.381, 5.22], [0.0, 5.803, 5.22], [2.088, 7.381, 5.22], [0.025, 4.44, 7.232], [-4.108, 10.326, 7.272], [-4.236, 4.381, 7.281], [-2.105, 3.122, 7.284], [-6.218, 9.003, 7.295], [-2.076, 8.728, 7.528], [-0.003, 0.238, 9.073], [-4.244, 5.658, 9.415], [-0.114, 5.636, 9.417], [-6.158, 7.477, 9.388], [1.986, 7.495, 9.404], [-2.133, 7.277, 9.86], [0.285, 4.061, 10.4], [-4.12, 10.488, 10.912], [2.009, 3.554, 11.173], [-0.933, 2.879, 11.326], [-5.314, 4.262, 11.329], [0.576, 2.177, 12.59], [-4.247, 11.176, 12.692], [-5.772, 5.76, 12.697], [-2.28, 9.113, 12.709], [-1.25, 4.159, 12.712], [-1.957, 1.602, 12.71], [-3.94, 3.712, 12.725], [-5.104, 8.548, 12.721], [-3.138, 6.364, 12.727], [1.479, 4.682, 12.735], [-0.478, 6.915, 12.736], [-3.518, 7.951, 13.652], [1.031, 6.358, 13.67], [-1.634, 5.832, 13.672], [-6.199, 7.412, 13.675], [-0.49, 1.002, 13.7], [-0.852, 8.471, 13.73], [-4.265, 5.295, 13.728], [-2.736, 10.629, 13.753], [-2.404, 3.124, 13.745], [0.273, 3.673, 13.747], [-5.4, 10.092, 13.772], [-4.693, 6.893, 14.655], [-2.03, 7.375, 14.665], [-7.336, 6.316, 14.684], [2.565, 5.798, 14.686], [-0.099, 5.256, 14.674], [1.782, 3.077, 14.695], [-0.886, 2.559, 14.697], [0.648, 7.897, 14.693], [-3.89, 9.531, 14.709], [-2.772, 4.713, 14.702], [-5.422, 4.175, 14.728], [1.786, 3.084, 16.699], [-7.329, 6.314, 16.694], [-3.902, 9.532, 16.703], [-0.107, 5.244, 16.676], [-0.873, 2.552, 16.698], [2.553, 5.782, 16.688], [-2.022, 7.383, 16.678], [-2.773, 4.707, 16.689], [0.646, 7.913, 16.691], [-4.683, 6.87, 16.68], [-5.43, 4.174, 16.71], [1.786, 3.091, 18.702], [-7.324, 6.314, 18.708], [-3.911, 9.537, 18.711], [-0.109, 5.244, 18.682], [-0.863, 2.556, 18.696], [2.551, 5.774, 18.695], [-2.015, 7.398, 18.687], [-2.772, 4.707, 18.691], [0.65, 7.932, 18.69], [-4.676, 6.853, 18.694], [-5.433, 4.173, 18.711], [-5.061, 8.431, 19.685], [-5.82, 5.749, 19.688], [-2.403, 8.971, 19.686], [1.396, 4.674, 19.668], [0.637, 1.989, 19.686], [-4.299, 11.116, 19.686], [-0.503, 6.825, 19.659], [-1.26, 4.14, 19.66], [2.158, 7.358, 19.667], [-3.163, 6.288, 19.665], [-3.92, 3.604, 19.672], [-3.552, 7.863, 20.661], [-4.305, 5.184, 20.653], [-0.89, 8.403, 20.651], [-5.452, 10.013, 20.655], [-6.208, 7.33, 20.678], [-2.792, 10.551, 20.676], [1.003, 6.256, 20.631], [0.245, 3.576, 20.649], [-0.516, 0.886, 20.665], [-1.652, 5.721, 20.626], [-2.408, 3.036, 20.631], [0.242, 3.559, 22.651], [-0.502, 0.875, 22.679], [-5.45, 9.999, 22.654], [-1.651, 5.736, 22.617], [-2.4, 3.023, 22.622], [1.013, 6.258, 22.625], [-3.551, 7.856, 22.669], [-4.327, 5.192, 22.653], [-0.897, 8.423, 22.658], [-6.216, 7.327, 22.695], [-2.796, 10.558, 22.689]]}, "structure_relaxed_in_r2scan": {"lattice_angstrom": [[4.176, 5.905, 0.0], [-8.351, 5.905, 0.0], [0.927, -2.541, 40.345]], "species": ["O", "O", "O", "O", "O", "O", "O", "O", "O", "O", "O", "Co", "Co", "Co", "Co", "Co", "Co", "Co", "Co", "Co", "Co", "Co", "O", "O", "O", "O", "O", "O", "O", "O", "O", "O", "O", "Ga", "Ga", "Sb", "Ga", "Ga", "Sb", "O", "Sb", "As", "As", "Ga", "As", "Ga", "Ga", "Ga", "Ga", "Ga", "Sb", "Sb", "Sb", "As", "Ga", "As", "Ga", "As", "Ga", "Ga", "Sb", "Ga", "Sb", "Ga", "Sb", "As", "Ga", "As", "Ga", "As", "Ga", "Ga", "Sb", "Ga", "Sb", "Ga", "Sb", "As", "Ga", "As", "Ga", "As", "Ga", "Ga", "Sb", "Ga", "Sb", "Ga", "Sb", "As", "As", "As", "Ga", "Ga", "Ga", "Ga", "Ga", "Ga", "Sb", "Sb", "Sb", "O", "As", "Ga", "Ga", "Ga", "O", "O", "O", "O", "O", "O", "O", "O", "O", "O", "O", "Co", "Co", "Co", "Co", "Co", "Co", "Co", "Co", "Co", "Co", "Co", "O", "O", "O", "O", "O", "O", "O", "O", "O", "O", "O", "Pt", "Pt", "Pt", "Pt", "Pt", "Pt", "Pt", "Pt", "Pt", "Pt", "Pt", "O", "O", "O", "O", "O", "O", "O", "O", "O", "O", "O", "Co", "Co", "Co", "Co", "Co", "Co", "Co", "Co", "Co", "Co", "Co", "O", "O", "O", "O", "O", "O", "O", "O", "O", "O", "O", "Pt", "Pt", "Pt", "Pt", "Pt", "Pt", "Pt", "Pt", "Pt", "Pt", "Pt"], "cartesian_positions_angstrom": [[-2.563, 8.315, -15.736], [-3.307, 5.577, -15.736], [0.1, 8.829, -15.728], [1.98, 6.643, -15.693], [-5.277, 7.752, -15.688], [-0.688, 6.109, -15.684], [-6.001, 5.079, -15.677], [-4.462, 10.406, -15.663], [-1.407, 3.442, -15.642], [0.457, 1.317, -15.628], [1.199, 3.97, -15.611], [-3.705, 7.175, -14.83], [-1.075, 7.727, -14.771], [-2.586, 2.339, -14.738], [-4.466, 4.501, -14.754], [3.488, 6.08, -14.707], [0.816, 5.572, -14.691], [-2.942, 9.852, -14.687], [-1.84, 5.044, -14.683], [-6.379, 6.642, -14.663], [-5.615, 9.315, -14.663], [0.059, 2.881, -14.599], [-2.239, 6.638, -13.812], [-1.378, 9.304, -13.741], [-4.8, 6.102, -13.722], [2.328, 5.057, -13.681], [-4.083, 8.699, -13.712], [0.431, 7.226, -13.705], [-1.182, 1.668, -13.628], [-3.052, 3.871, -13.666], [-3.363, 11.4, -13.61], [-6.76, 8.214, -13.634], [-0.338, 4.538, -13.549], [0.054, 8.784, -12.324], [-4.024, 7.287, -12.304], [2.25, 6.479, -11.933], [-0.159, 5.25, -11.702], [-3.594, 11.559, -11.62], [-6.401, 7.822, -11.483], [-2.506, 2.424, -11.24], [-1.767, 7.305, -11.065], [-4.228, 4.645, -9.512], [-4.017, 10.302, -9.417], [-2.31, 3.116, -9.448], [-0.094, 4.324, -9.352], [-6.246, 9.148, -9.229], [-1.916, 9.014, -9.091], [-4.165, 5.745, -7.315], [-4.166, 11.733, -7.328], [-0.021, 5.785, -7.296], [2.057, 7.364, -7.401], [-6.217, 7.374, -7.318], [-2.1, 7.326, -7.177], [-4.176, 4.429, -5.22], [-2.088, 8.96, -5.22], [-4.176, 10.334, -5.22], [2.088, 3.055, -5.22], [0.0, 4.429, -5.22], [-2.088, 3.055, -5.22], [-4.176, 5.803, -3.132], [-2.088, 7.381, -3.132], [-4.176, 11.708, -3.132], [-6.264, 7.381, -3.132], [0.0, 5.803, -3.132], [2.088, 7.381, -3.132], [-4.176, 4.429, -1.044], [-2.088, 8.96, -1.044], [-4.176, 10.334, -1.044], [2.088, 3.055, -1.044], [0.0, 4.429, -1.044], [-2.088, 3.055, -1.044], [-4.176, 5.803, 1.044], [-2.088, 7.381, 1.044], [-4.176, 11.708, 1.044], [-6.264, 7.381, 1.044], [0.0, 5.803, 1.044], [2.088, 7.381, 1.044], [-4.176, 4.429, 3.132], [-2.088, 8.96, 3.132], [-4.176, 10.334, 3.132], [2.088, 3.055, 3.132], [0.0, 4.429, 3.132], [-2.088, 3.055, 3.132], [-4.176, 5.803, 5.22], [-2.088, 7.381, 5.22], [-4.176, 11.708, 5.22], [-6.264, 7.381, 5.22], [0.0, 5.803, 5.22], [2.088, 7.381, 5.22], [0.023, 4.437, 7.229], [-4.112, 10.337, 7.273], [-4.24, 4.39, 7.255], [-2.116, 3.125, 7.276], [-6.215, 9.005, 7.279], [-2.081, 8.761, 7.501], [-0.034, 0.262, 9.059], [-4.259, 5.638, 9.432], [-0.09, 5.649, 9.411], [-6.171, 7.47, 9.361], [1.96, 7.517, 9.404], [-2.134, 7.276, 9.816], [0.293, 4.08, 10.396], [-4.094, 10.489, 10.891], [2.036, 3.559, 11.117], [-0.933, 2.897, 11.292], [-5.37, 4.226, 11.302], [0.568, 2.163, 12.607], [-4.241, 11.155, 12.697], [-5.776, 5.744, 12.707], [-2.286, 9.092, 12.726], [-1.248, 4.146, 12.717], [-1.961, 1.588, 12.716], [-3.953, 3.7, 12.718], [-5.101, 8.53, 12.732], [-3.143, 6.356, 12.741], [1.484, 4.66, 12.727], [-0.48, 6.906, 12.742], [-3.519, 7.933, 13.675], [1.029, 6.345, 13.677], [-1.634, 5.824, 13.682], [-6.198, 7.397, 13.689], [-0.497, 0.989, 13.703], [-0.852, 8.461, 13.743], [-4.268, 5.276, 13.736], [-2.738, 10.614, 13.76], [-2.405, 3.109, 13.746], [0.272, 3.658, 13.745], [-5.405, 10.072, 13.768], [-4.689, 6.875, 14.679], [-2.026, 7.364, 14.688], [-7.34, 6.301, 14.694], [2.56, 5.78, 14.692], [-0.1, 5.243, 14.686], [1.777, 3.063, 14.707], [-0.888, 2.549, 14.71], [0.65, 7.884, 14.705], [-3.894, 9.51, 14.717], [-2.77, 4.699, 14.706], [-5.422, 4.159, 14.736], [1.783, 3.08, 16.699], [-7.329, 6.309, 16.695], [-3.906, 9.529, 16.705], [-0.104, 5.242, 16.681], [-0.876, 2.554, 16.698], [2.554, 5.777, 16.688], [-2.021, 7.378, 16.686], [-2.773, 4.701, 16.692], [0.647, 7.907, 16.694], [-4.682, 6.866, 16.686], [-5.431, 4.17, 16.712], [1.785, 3.09, 18.705], [-7.326, 6.314, 18.71], [-3.913, 9.537, 18.714], [-0.111, 5.244, 18.688], [-0.865, 2.556, 18.699], [2.55, 5.774, 18.698], [-2.017, 7.397, 18.694], [-2.774, 4.707, 18.695], [0.646, 7.93, 18.695], [-4.677, 6.853, 18.699], [-5.435, 4.174, 18.716], [-5.061, 8.433, 19.69], [-5.82, 5.751, 19.695], [-2.404, 8.973, 19.691], [1.395, 4.676, 19.673], [0.637, 1.991, 19.69], [-4.299, 11.118, 19.691], [-0.504, 6.826, 19.667], [-1.261, 4.141, 19.667], [2.157, 7.359, 19.672], [-3.162, 6.288, 19.673], [-3.921, 3.605, 19.676], [-3.552, 7.864, 20.674], [-4.305, 5.184, 20.666], [-0.892, 8.405, 20.664], [-5.451, 10.012, 20.668], [-6.208, 7.332, 20.693], [-2.793, 10.551, 20.691], [1.004, 6.256, 20.644], [0.246, 3.575, 20.661], [-0.516, 0.887, 20.677], [-1.653, 5.721, 20.641], [-2.409, 3.036, 20.643], [0.245, 3.572, 22.656], [-0.499, 0.888, 22.681], [-5.447, 10.009, 22.661], [-1.645, 5.746, 22.626], [-2.397, 3.035, 22.628], [1.016, 6.269, 22.632], [-3.546, 7.867, 22.672], [-4.323, 5.199, 22.66], [-0.896, 8.429, 22.66], [-6.212, 7.337, 22.701], [-2.795, 10.57, 22.694]]}}, {"contact_face": "(0001)", "contact_strains_percent": [-1.3, -3.3], "area_angstrom2": 98.6, "formula": "As21Co45Ga47O94Pt30Sb24", "electron_barrier_eV": -0.05, "hole_barrier_eV": 0.46, "interface_energy_J_per_m2": -1.46, "rough_electron_barriers_at_the_semiconductors_upper_and_lower_faces_from_the_field_in_its_middle_eV": [-0.16, 0.06], "k_mesh": [4, 2, 1], "largest_force_eV_per_angstrom": 0.021, "relaxation_settled": true, "thickest_mixed_layer_angstrom": 3.3, "contact_atoms": 169, "contact_atoms_over_3.6_angstrom_from_the_semiconductors": 107, "structure_from_the_learned_potential": {"lattice_angstrom": [[-8.351, 0.0, 0.0], [-4.176, -11.811, 0.0], [-2.911, 3.366, 40.395]], "species": ["O", "O", "O", "O", "O", "O", "O", "O", "O", "O", "O", "O", "O", "O", "O", "Co", "Co", "Co", "Co", "Co", "Co", "Co", "Co", "Co", "Co", "Co", "Co", "Co", "Co", "Co", "O", "O", "O", "O", "O", "O", "O", "O", "O", "O", "O", "O", "O", "O", "O", "Ga", "Ga", "Ga", "Ga", "Sb", "Sb", "Sb", "Sb", "O", "O", "As", "As", "Ga", "Ga", "As", "Ga", "As", "Ga", "Ga", "Ga", "Ga", "Ga", "Sb", "Sb", "Sb", "Sb", "As", "Ga", "As", "Ga", "As", "Ga", "As", "Ga", "Ga", "Sb", "Ga", "Sb", "Ga", "Sb", "Ga", "Sb", "As", "Ga", "As", "Ga", "As", "Ga", "As", "Ga", "Ga", "Sb", "Ga", "Sb", "Ga", "Sb", "Ga", "Sb", "As", "Ga", "As", "Ga", "As", "Ga", "As", "Ga", "Ga", "Sb", "Ga", "Sb", "Ga", "Sb", "Ga", "Sb", "As", "As", "As", "As", "Ga", "Ga", "Ga", "Ga", "O", "Ga", "Ga", "Sb", "Sb", "Ga", "Sb", "Sb", "O", "As", "Ga", "Ga", "Ga", "Ga", "O", "O", "O", "O", "O", "O", "O", "O", "O", "O", "O", "O", "O", "O", "O", "Co", "Co", "Co", "Co", "Co", "Co", "Co", "Co", "Co", "Co", "Co", "Co", "Co", "Co", "Co", "O", "O", "O", "O", "O", "O", "O", "O", "O", "O", "O", "O", "O", "O", "O", "Pt", "Pt", "Pt", "Pt", "Pt", "Pt", "Pt", "Pt", "Pt", "Pt", "Pt", "Pt", "Pt", "Pt", "Pt", "O", "O", "O", "O", "O", "O", "O", "O", "O", "O", "O", "O", "O", "O", "O", "Co", "Co", "Co", "Co", "Co", "Co", "Co", "Co", "Co", "Co", "Co", "Co", "Co", "Co", "Co", "O", "O", "O", "O", "O", "O", "O", "O", "O", "O", "O", "O", "O", "O", "O", "Pt", "Pt", "Pt", "Pt", "Pt", "Pt", "Pt", "Pt", "Pt", "Pt", "Pt", "Pt", "Pt", "Pt", "Pt"], "cartesian_positions_angstrom": [[-4.068, -5.659, -15.434], [-9.66, -10.41, -15.457], [-2.689, -3.305, -15.424], [-6.85, -10.412, -15.446], [-8.265, -7.99, -15.44], [-5.49, -8.031, -15.429], [-11.017, -8.03, -15.417], [-6.867, -5.653, -15.41], [-1.308, -0.915, -15.421], [-8.23, -3.276, -15.408], [-9.644, -5.639, -15.39], [-5.46, -3.288, -15.395], [-4.074, -10.371, -15.399], [-6.848, -0.94, -15.399], [-4.066, -0.945, -15.385], [-8.254, -9.609, -14.573], [-1.297, -2.521, -14.505], [-4.078, -7.279, -14.465], [-5.454, -4.896, -14.448], [-2.693, -4.88, -14.407], [-5.465, -0.156, -14.447], [-8.256, -4.877, -14.4], [-4.065, -2.554, -14.409], [-6.889, -7.24, -14.415], [-11.042, -9.591, -14.419], [-8.276, -0.15, -14.422], [-5.468, -9.605, -14.402], [-9.637, -7.223, -14.398], [-2.662, -0.138, -14.4], [-6.85, -2.513, -14.392], [-4.076, -8.822, -13.45], [-6.955, -8.843, -13.455], [-5.422, -6.482, -13.43], [-9.555, -8.836, -13.444], [-9.645, -4.036, -13.393], [-11.033, -11.188, -13.417], [-4.084, -4.186, -13.376], [-6.828, -4.107, -13.381], [-5.458, -11.18, -13.426], [-8.26, -6.449, -13.424], [-2.776, -6.446, -13.359], [-5.4, -1.727, -13.359], [-8.289, -1.755, -13.399], [-2.74, -1.716, -13.255], [-8.263, -11.198, -13.224], [-8.305, -9.451, -12.086], [-1.218, -2.249, -11.982], [-4.225, -5.96, -11.984], [-4.257, -1.009, -11.969], [-9.239, -5.405, -11.053], [-6.582, -4.478, -11.343], [-10.867, -11.465, -11.392], [-5.228, -11.481, -10.796], [-7.04, -9.697, -10.832], [-9.936, -9.7, -10.986], [-4.189, -7.339, -9.69], [-3.922, -1.664, -9.546], [-1.755, -3.118, -9.555], [-6.408, -8.58, -9.519], [-8.296, -1.478, -9.054], [-10.43, -8.68, -9.442], [-8.465, -7.199, -9.196], [-6.187, -2.709, -9.406], [-4.211, -6.082, -7.421], [-4.097, -0.105, -7.383], [-8.35, -0.005, -7.146], [-8.409, -5.895, -7.147], [-2.178, -4.43, -7.301], [-6.245, -10.232, -7.393], [-10.405, -10.327, -7.369], [-6.257, -4.419, -7.364], [-8.351, -7.381, -5.22], [-10.439, -8.755, -5.22], [-4.176, -7.381, -5.22], [-6.264, -8.755, -5.22], [-4.176, -1.476, -5.22], [-6.264, -2.85, -5.22], [-8.351, -1.476, -5.22], [-2.088, -2.85, -5.22], [-8.351, -6.008, -3.132], [-10.439, -10.334, -3.132], [-4.176, -6.008, -3.132], [-6.264, -10.334, -3.132], [-4.176, -0.103, -3.132], [-6.264, -4.429, -3.132], [-8.351, -0.103, -3.132], [-2.088, -4.429, -3.132], [-8.351, -7.381, -1.044], [-10.439, -8.755, -1.044], [-4.176, -7.381, -1.044], [-6.264, -8.755, -1.044], [-4.176, -1.476, -1.044], [-6.264, -2.85, -1.044], [-8.351, -1.476, -1.044], [-2.088, -2.85, -1.044], [-8.351, -6.008, 1.044], [-10.439, -10.334, 1.044], [-4.176, -6.008, 1.044], [-6.264, -10.334, 1.044], [-4.176, -0.103, 1.044], [-6.264, -4.429, 1.044], [-8.351, -0.103, 1.044], [-2.088, -4.429, 1.044], [-8.351, -7.381, 3.132], [-10.439, -8.755, 3.132], [-4.176, -7.381, 3.132], [-6.264, -8.755, 3.132], [-4.176, -1.476, 3.132], [-6.264, -2.85, 3.132], [-8.351, -1.476, 3.132], [-2.088, -2.85, 3.132], [-8.351, -6.008, 5.22], [-10.439, -10.334, 5.22], [-4.176, -6.008, 5.22], [-6.264, -10.334, 5.22], [-4.176, -0.103, 5.22], [-6.264, -4.429, 5.22], [-8.351, -0.103, 5.22], [-2.088, -4.429, 5.22], [-4.112, -1.525, 7.18], [-8.477, -7.483, 7.209], [-8.127, -1.518, 7.212], [-4.26, -7.388, 7.336], [-1.956, -2.715, 7.278], [-10.637, -8.876, 7.391], [-6.386, -8.802, 7.439], [-6.091, -3.091, 7.52], [-8.222, -0.286, 8.505], [-8.063, -5.781, 8.864], [-4.608, -0.151, 9.126], [-1.9, -4.409, 9.301], [-11.144, -10.666, 9.318], [-4.036, -5.997, 9.409], [-6.942, -9.977, 9.849], [-6.127, -4.433, 9.905], [-4.977, -1.622, 10.167], [-2.908, -7.824, 11.014], [-8.915, -8.956, 11.438], [-4.968, -9.152, 11.464], [-1.457, -3.791, 11.773], [-5.511, -1.485, 11.818], [-6.884, -0.714, 12.89], [-5.56, -7.84, 12.912], [-9.709, -10.068, 12.916], [-8.404, -7.806, 12.907], [-8.442, -3.071, 12.931], [-11.172, -7.701, 12.928], [-5.582, -2.988, 12.954], [-9.767, -5.336, 12.935], [-4.225, -10.109, 12.948], [-4.228, -0.696, 12.982], [-2.755, -3.057, 12.976], [-6.984, -5.407, 12.975], [-4.196, -5.401, 12.994], [-1.417, -0.694, 13.017], [-6.974, -10.115, 13.038], [-6.976, -6.997, 13.909], [-8.38, 0.089, 13.936], [-5.595, -4.644, 13.939], [-11.154, -9.331, 13.954], [-4.212, -6.974, 13.953], [-9.76, -6.971, 13.951], [-2.784, 0.095, 13.976], [-6.986, -2.267, 13.998], [-5.572, 0.128, 14.003], [-8.348, -4.642, 13.993], [-2.83, -4.637, 14.016], [-1.411, -2.241, 14.029], [-4.185, -2.27, 14.034], [-8.35, -9.347, 14.034], [-5.595, -9.359, 14.04], [-5.607, -6.22, 14.925], [-11.148, -10.9, 14.938], [-8.356, -6.239, 14.938], [-9.779, -8.542, 14.954], [-8.353, -1.466, 14.969], [-5.569, -10.967, 14.971], [-5.597, -1.477, 14.977], [-2.808, -6.22, 14.965], [-6.982, -3.845, 14.972], [-4.178, -8.574, 14.974], [-4.207, -3.857, 14.99], [-2.804, -1.487, 15.004], [-8.369, -10.927, 15.0], [-6.972, -8.565, 14.996], [-9.758, -3.86, 15.006], [-4.199, -3.85, 16.985], [-6.983, -3.847, 16.974], [-5.594, -6.213, 16.952], [-9.761, -3.851, 16.989], [-8.367, -6.219, 16.959], [-6.974, -8.574, 16.987], [-2.806, -6.21, 16.97], [-9.769, -8.56, 16.969], [-8.37, -10.931, 16.993], [-4.19, -8.573, 16.974], [-11.151, -10.919, 16.962], [-5.591, -1.481, 16.989], [-5.58, -10.949, 16.984], [-8.364, -1.479, 16.98], [-2.804, -1.488, 16.998], [-4.196, -3.843, 18.989], [-6.981, -3.845, 18.983], [-5.59, -6.21, 18.967], [-9.766, -3.843, 18.993], [-8.372, -6.208, 18.971], [-6.98, -8.577, 18.988], [-2.805, -6.207, 18.974], [-9.761, -8.573, 18.976], [-8.37, -10.934, 18.996], [-4.2, -8.574, 18.981], [-11.156, -10.932, 18.979], [-5.587, -1.482, 18.989], [-5.588, -10.933, 18.99], [-8.373, -1.484, 18.987], [-2.804, -1.484, 19.0], [-2.806, -3.07, 19.983], [-5.59, -3.07, 19.978], [-4.2, -5.433, 19.964], [-8.373, -3.07, 19.977], [-6.982, -5.433, 19.967], [-5.59, -7.794, 19.969], [-9.765, -5.432, 19.967], [-8.372, -7.794, 19.967], [-6.98, -10.158, 19.982], [-11.157, -7.795, 19.964], [-9.766, -10.156, 19.974], [-4.198, -0.709, 19.986], [-4.197, -10.156, 19.977], [-6.982, -0.707, 19.975], [-1.412, -0.708, 19.984], [-1.411, -2.294, 20.973], [-4.2, -2.295, 20.976], [-2.807, -4.662, 20.96], [-6.982, -2.293, 20.963], [-5.591, -4.658, 20.96], [-4.196, -7.018, 20.948], [-8.372, -4.658, 20.959], [-6.982, -7.016, 20.963], [-5.588, -9.375, 20.97], [-9.766, -7.017, 20.95], [-8.374, -9.377, 20.964], [-2.805, 0.068, 20.977], [-11.156, -9.376, 20.967], [-5.592, 0.072, 20.965], [-8.371, 0.071, 20.972], [-5.588, -4.662, 22.969], [-8.383, -4.662, 22.966], [-6.984, -7.013, 22.973], [-2.813, -4.65, 22.952], [-9.764, -7.03, 22.949], [-8.38, -9.37, 22.962], [-4.207, -7.031, 22.943], [-11.157, -9.384, 22.978], [-5.596, 0.066, 22.965], [-5.588, -9.383, 22.976], [-8.371, 0.071, 22.979], [-6.982, -2.294, 22.964], [-2.801, 0.075, 22.974], [-1.418, -2.293, 22.977], [-4.201, -2.289, 22.985]]}, "structure_relaxed_in_r2scan": {"lattice_angstrom": [[-8.351, 0.0, 0.0], [-4.176, -11.811, 0.0], [-2.898, 3.377, 40.455]], "species": ["O", "O", "O", "O", "O", "O", "O", "O", "O", "O", "O", "O", "O", "O", "O", "Co", "Co", "Co", "Co", "Co", "Co", "Co", "Co", "Co", "Co", "Co", "Co", "Co", "Co", "Co", "O", "O", "O", "O", "O", "O", "O", "O", "O", "O", "O", "O", "O", "O", "O", "Ga", "Ga", "Ga", "Ga", "Sb", "Sb", "Sb", "Sb", "O", "O", "As", "As", "Ga", "Ga", "As", "Ga", "As", "Ga", "Ga", "Ga", "Ga", "Ga", "Sb", "Sb", "Sb", "Sb", "As", "Ga", "As", "Ga", "As", "Ga", "As", "Ga", "Ga", "Sb", "Ga", "Sb", "Ga", "Sb", "Ga", "Sb", "As", "Ga", "As", "Ga", "As", "Ga", "As", "Ga", "Ga", "Sb", "Ga", "Sb", "Ga", "Sb", "Ga", "Sb", "As", "Ga", "As", "Ga", "As", "Ga", "As", "Ga", "Ga", "Sb", "Ga", "Sb", "Ga", "Sb", "Ga", "Sb", "As", "As", "As", "As", "Ga", "Ga", "Ga", "Ga", "O", "Ga", "Ga", "Sb", "Sb", "Ga", "Sb", "Sb", "O", "As", "Ga", "Ga", "Ga", "Ga", "O", "O", "O", "O", "O", "O", "O", "O", "O", "O", "O", "O", "O", "O", "O", "Co", "Co", "Co", "Co", "Co", "Co", "Co", "Co", "Co", "Co", "Co", "Co", "Co", "Co", "Co", "O", "O", "O", "O", "O", "O", "O", "O", "O", "O", "O", "O", "O", "O", "O", "Pt", "Pt", "Pt", "Pt", "Pt", "Pt", "Pt", "Pt", "Pt", "Pt", "Pt", "Pt", "Pt", "Pt", "Pt", "O", "O", "O", "O", "O", "O", "O", "O", "O", "O", "O", "O", "O", "O", "O", "Co", "Co", "Co", "Co", "Co", "Co", "Co", "Co", "Co", "Co", "Co", "Co", "Co", "Co", "Co", "O", "O", "O", "O", "O", "O", "O", "O", "O", "O", "O", "O", "O", "O", "O", "Pt", "Pt", "Pt", "Pt", "Pt", "Pt", "Pt", "Pt", "Pt", "Pt", "Pt", "Pt", "Pt", "Pt", "Pt"], "cartesian_positions_angstrom": [[-4.082, -5.658, -15.477], [-9.668, -10.413, -15.49], [-2.697, -3.309, -15.46], [-6.85, -10.407, -15.494], [-8.262, -8.005, -15.492], [-5.486, -8.034, -15.481], [-11.022, -8.033, -15.471], [-6.858, -5.657, -15.452], [-1.316, -0.917, -15.456], [-8.238, -3.281, -15.437], [-9.647, -5.653, -15.448], [-5.472, -3.288, -15.422], [-4.073, -10.378, -15.451], [-6.851, -0.952, -15.429], [-4.075, -0.942, -15.428], [-8.251, -9.614, -14.6], [-1.304, -2.534, -14.512], [-4.081, -7.278, -14.512], [-5.453, -4.896, -14.469], [-2.694, -4.888, -14.454], [-5.467, -0.157, -14.47], [-8.264, -4.892, -14.444], [-4.068, -2.55, -14.438], [-6.884, -7.245, -14.466], [-11.051, -9.589, -14.462], [-8.284, -0.152, -14.456], [-5.466, -9.606, -14.454], [-9.633, -7.232, -14.453], [-2.67, -0.128, -14.442], [-6.86, -2.518, -14.406], [-4.08, -8.821, -13.492], [-6.954, -8.847, -13.494], [-5.409, -6.484, -13.456], [-9.556, -8.839, -13.481], [-9.651, -4.08, -13.472], [-11.039, -11.186, -13.447], [-4.078, -4.178, -13.416], [-6.84, -4.125, -13.396], [-5.466, -11.17, -13.481], [-8.251, -6.474, -13.486], [-2.78, -6.459, -13.419], [-5.395, -1.724, -13.375], [-8.309, -1.746, -13.415], [-2.738, -1.684, -13.293], [-8.269, -11.201, -13.24], [-8.335, -9.393, -12.088], [-1.233, -2.044, -11.921], [-4.16, -6.024, -11.989], [-4.246, -0.991, -11.961], [-9.246, -5.464, -10.974], [-6.589, -4.559, -11.347], [-10.868, -11.485, -11.421], [-5.137, -11.381, -10.647], [-7.082, -9.665, -10.844], [-9.98, -9.71, -11.012], [-4.206, -7.366, -9.655], [-3.857, -1.695, -9.56], [-1.645, -3.201, -9.644], [-6.435, -8.606, -9.495], [-8.264, -1.476, -9.01], [-10.464, -8.717, -9.439], [-8.492, -7.24, -9.159], [-6.156, -2.694, -9.471], [-4.211, -6.08, -7.415], [-4.109, -0.157, -7.412], [-8.346, 0.022, -7.117], [-8.433, -5.877, -7.142], [-2.198, -4.392, -7.314], [-6.276, -10.244, -7.379], [-10.388, -10.335, -7.358], [-6.259, -4.411, -7.399], [-8.351, -7.381, -5.22], [-10.439, -8.755, -5.22], [-4.176, -7.381, -5.22], [-6.264, -8.755, -5.22], [-4.176, -1.476, -5.22], [-6.264, -2.85, -5.22], [-8.351, -1.476, -5.22], [-2.088, -2.85, -5.22], [-8.351, -6.008, -3.132], [-10.439, -10.334, -3.132], [-4.176, -6.008, -3.132], [-6.264, -10.334, -3.132], [-4.176, -0.103, -3.132], [-6.264, -4.429, -3.132], [-8.351, -0.103, -3.132], [-2.088, -4.429, -3.132], [-8.351, -7.381, -1.044], [-10.439, -8.755, -1.044], [-4.176, -7.381, -1.044], [-6.264, -8.755, -1.044], [-4.176, -1.476, -1.044], [-6.264, -2.85, -1.044], [-8.351, -1.476, -1.044], [-2.088, -2.85, -1.044], [-8.351, -6.008, 1.044], [-10.439, -10.334, 1.044], [-4.176, -6.008, 1.044], [-6.264, -10.334, 1.044], [-4.176, -0.103, 1.044], [-6.264, -4.429, 1.044], [-8.351, -0.103, 1.044], [-2.088, -4.429, 1.044], [-8.351, -7.381, 3.132], [-10.439, -8.755, 3.132], [-4.176, -7.381, 3.132], [-6.264, -8.755, 3.132], [-4.176, -1.476, 3.132], [-6.264, -2.85, 3.132], [-8.351, -1.476, 3.132], [-2.088, -2.85, 3.132], [-8.351, -6.008, 5.22], [-10.439, -10.334, 5.22], [-4.176, -6.008, 5.22], [-6.264, -10.334, 5.22], [-4.176, -0.103, 5.22], [-6.264, -4.429, 5.22], [-8.351, -0.103, 5.22], [-2.088, -4.429, 5.22], [-4.111, -1.516, 7.19], [-8.471, -7.496, 7.196], [-8.117, -1.516, 7.205], [-4.238, -7.383, 7.32], [-1.955, -2.713, 7.274], [-10.625, -8.9, 7.412], [-6.358, -8.785, 7.421], [-6.084, -3.086, 7.505], [-8.212, -0.261, 8.472], [-8.078, -5.771, 8.829], [-4.554, -0.126, 9.144], [-1.918, -4.4, 9.306], [-11.128, -10.708, 9.352], [-4.049, -5.992, 9.406], [-6.957, -9.902, 9.855], [-6.146, -4.426, 9.873], [-4.869, -1.604, 10.176], [-2.953, -7.82, 10.995], [-8.966, -8.959, 11.438], [-4.979, -9.157, 11.473], [-1.454, -3.792, 11.756], [-5.512, -1.51, 11.789], [-6.879, -0.731, 12.891], [-5.567, -7.851, 12.929], [-9.718, -10.076, 12.91], [-8.417, -7.82, 12.91], [-8.451, -3.078, 12.93], [-11.179, -7.716, 12.936], [-5.583, -2.991, 12.965], [-9.772, -5.338, 12.927], [-4.237, -10.118, 12.953], [-4.237, -0.709, 12.988], [-2.758, -3.065, 12.969], [-6.992, -5.419, 12.982], [-4.202, -5.414, 12.994], [-1.422, -0.703, 13.018], [-6.982, -10.132, 13.038], [-6.983, -7.002, 13.927], [-8.392, 0.076, 13.948], [-5.602, -4.657, 13.95], [-11.163, -9.343, 13.959], [-4.218, -6.981, 13.964], [-9.766, -6.977, 13.956], [-2.789, 0.085, 13.986], [-6.989, -2.276, 14.003], [-5.576, 0.114, 14.006], [-8.355, -4.651, 13.997], [-2.835, -4.646, 14.011], [-1.416, -2.249, 14.03], [-4.189, -2.279, 14.039], [-8.357, -9.361, 14.034], [-5.605, -9.373, 14.048], [-5.614, -6.228, 14.946], [-11.156, -10.916, 14.95], [-8.363, -6.243, 14.953], [-9.788, -8.552, 14.958], [-8.36, -1.477, 14.979], [-5.577, -10.976, 14.988], [-5.6, -1.488, 14.989], [-2.812, -6.226, 14.969], [-6.988, -3.855, 14.978], [-4.184, -8.583, 14.979], [-4.211, -3.868, 14.992], [-2.807, -1.496, 15.01], [-8.374, -10.938, 15.005], [-6.982, -8.575, 15.002], [-9.765, -3.867, 15.001], [-4.2, -3.854, 16.989], [-6.987, -3.851, 16.981], [-5.599, -6.217, 16.966], [-9.764, -3.855, 16.991], [-8.369, -6.224, 16.969], [-6.979, -8.582, 16.995], [-2.808, -6.214, 16.975], [-9.775, -8.564, 16.974], [-8.376, -10.934, 17.001], [-4.193, -8.579, 16.982], [-11.152, -10.925, 16.973], [-5.594, -1.489, 16.993], [-5.584, -10.954, 16.994], [-8.367, -1.479, 16.989], [-2.807, -1.492, 17.006], [-4.196, -3.845, 18.993], [-6.981, -3.846, 18.987], [-5.589, -6.214, 18.977], [-9.765, -3.844, 18.996], [-8.371, -6.212, 18.978], [-6.979, -8.578, 18.999], [-2.806, -6.211, 18.98], [-9.762, -8.575, 18.984], [-8.37, -10.933, 19.005], [-4.2, -8.576, 18.99], [-11.157, -10.931, 18.989], [-5.588, -1.481, 18.996], [-5.589, -10.933, 19.003], [-8.374, -1.481, 18.996], [-2.804, -1.482, 19.008], [-2.804, -3.07, 19.991], [-5.59, -3.07, 19.986], [-4.198, -5.434, 19.976], [-8.373, -3.07, 19.986], [-6.981, -5.434, 19.977], [-5.589, -7.796, 19.985], [-9.763, -5.432, 19.975], [-8.371, -7.795, 19.982], [-6.98, -10.157, 19.999], [-11.156, -7.796, 19.978], [-9.765, -10.156, 19.99], [-4.197, -0.707, 19.998], [-4.196, -10.156, 19.995], [-6.981, -0.706, 19.991], [-1.412, -0.708, 20.0], [-1.411, -2.294, 20.988], [-4.199, -2.295, 20.989], [-2.805, -4.661, 20.97], [-6.98, -2.293, 20.979], [-5.59, -4.658, 20.973], [-4.195, -7.018, 20.968], [-8.371, -4.658, 20.97], [-6.98, -7.016, 20.98], [-5.588, -9.378, 20.995], [-9.765, -7.017, 20.965], [-8.373, -9.378, 20.987], [-2.805, 0.068, 20.999], [-11.155, -9.377, 20.989], [-5.59, 0.072, 20.988], [-8.37, 0.07, 20.997], [-5.585, -4.658, 22.981], [-8.374, -4.658, 22.978], [-6.974, -7.008, 22.992], [-2.804, -4.646, 22.971], [-9.76, -7.023, 22.967], [-8.376, -9.363, 22.992], [-4.202, -7.029, 22.97], [-11.154, -9.376, 23.004], [-5.593, 0.072, 22.992], [-5.582, -9.382, 23.007], [-8.371, 0.078, 23.011], [-6.981, -2.284, 22.984], [-2.8, 0.084, 23.008], [-1.41, -2.289, 22.997], [-4.195, -2.287, 22.997]]}}], "notes_on_the_results": {"notes": ["the chemical potentials given are in the middle of the range that the two crystals allow; the search could add or remove atoms at those, as if from a reservoir, and the interface energy includes what that gained; had the two crystals been their only source, with pure elements left over, the same cells would give about 0.6 J/m², or less if those elements reacted in turn", "at electron barriers under 0.19 eV the Fermi level is inside r²SCAN's own conduction band, whose electrons may hold the barrier up", "at hole barriers under −0.03 eV the Fermi level is inside r²SCAN's own valence band, whose holes may hold the barrier up", "in 1 of its 3 cells the two crystals have mixed, so the interface isn't abrupt: the barrier there is that of the mixed layer found, and not of the contact's own crystal and face, and the interface energy includes the heat of that reaction, as far as this thin cell and short search let it go"]}, "run_times": ["structure search with the learned potential PET-MAD, 3 runs (194 to 261 atoms): 743 to 1,211 s each on 16 vCPUs (AMD EPYC).", "r²SCAN relaxation in our DFT code, 2 runs (194 to 199 atoms): 217 to 235 s each on 16 vCPUs (AMD EPYC).", "r²SCAN single point in our DFT code (199 atoms): 612 s on 60 vCPUs (AMD EPYC).", "r²SCAN single point in our DFT code, 2 runs (194 to 261 atoms): 237 to 299 s each on 60 vCPUs (AMD EPYC).", "r²SCAN relaxation in our DFT code (261 atoms): 472 s on 60 vCPUs (AMD EPYC)."]}